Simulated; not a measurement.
{"formula": "Nd2Cu2O2SeS", "space_group": "P4mm", "property": "effective masses", "method": {"name": "r²SCAN without spin–orbit coupling or phonons, as the bare bands' conductivity masses, averaged over each edge's carriers at 300 K", "program": "Our DFT code and BoltzTraP2 26.3.1", "known_error": "We have no test with 4f electrons in the core, and in our tests against HSE06 with spin–orbit coupling, r²SCAN's mean masses were 8% off for the electrons of 12 semiconductors and 13% off for the holes of nine, which were mostly too light."}, "notes": ["A carrier's mass is the harmonic mean over directions.", "The distance to the next band is the least at one k-point, among the states within 0.1 eV of the edge.", "Real 4f levels, which are left out, can lie within the gap, and then take the place of a band edge.", "The remaining notes are on the crystal's structure and ground state.", "Nd is calculated as trivalent, with its 4f electrons held in the core, so their moment and levels are left out. Its PAW file is pslibrary's, regenerated with an added f projector that was set by agreement with VASP.", "r²SCAN puts Cu's and Ag's filled d levels too high, so such a compound's gap is typically 0.6 to 1.1 eV too narrow, and can close."], "values": {"electron_mass_mₑ": 0.4, "electron_masses_by_direction_mₑ": {"in the ab plane": 0.35, "along c": 0.56}, "electron_density_of_states_mass_mₑ": 0.39, "effective_density_of_conduction_states_at_300_K_per_cm3": 6.1e+18, "conduction_bottom_at": "Γ", "distance_to_the_next_conduction_band_eV": 0.35, "hole_mass_mₑ": 1.1, "hole_masses_by_direction_mₑ": {"in the ab plane": 0.8, "along c": 4.6}, "hole_density_of_states_mass_mₑ": 2.6, "effective_density_of_valence_states_at_300_K_per_cm3": 1e+20, "valence_top_at": "Γ", "distance_to_the_next_valence_band_eV": 0.0}, "structure": {"cell": {"a": 3.962, "c": 8.631}, "sites": [["Nd", "1a", 0, 0, 0], ["Nd", "1b", 0.5, 0.5, 0.2822], ["Cu", "2c", 0.5, 0, 0.6614], ["O", "2c", 0.5, 0, 0.1408], ["Se", "1a", 0, 0, 0.4775], ["S", "1b", 0.5, 0.5, 0.8127]], "relaxed_in": "r²SCAN", "starting_structure": "a calculated one from the Open Quantum Materials Database"}, "ground_state": {"method": "r²SCAN", "program": "our DFT code", "energy_above_hull_meV_per_atom": 9, "magnetic_order_without_4f_moments": "none"}, "notes_on_the_results": {"notes": ["Two bands meet at the valence top, to within 5 meV."]}, "run_times": {"this_property": ["Our DFT code, r²SCAN single point with band energies, 5 runs (8 atoms, 64 k-points): from 10 s (bands at 1 k-point) to 34 s (bands at 139 k-points) on 4 vCPUs (Intel Xeon), summing to 1.9 min.", "Our DFT code, r²SCAN single point with band energies, 2 runs (8 atoms, 64 k-points, bands at 320 k-points): 11 to 12 s each on 16 vCPUs (Intel Xeon).", "BoltzTraP2, band interpolation and Boltzmann transport (8 atoms, 6 bands, 522 irreducible k-points): 16 s on 4 vCPUs (AMD EPYC).", "Together these used 15 vCPU-minutes."]}}